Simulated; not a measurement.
{"film": "amorphous In–Ga–Zn oxide (In:Ga:Zn = 4:2:3)", "defect": "one H in an oxygen vacancy", "method": "Plane-wave PAW DFT in VASP 6.6.1, with the potentials In_d, Ga_d_GW, Zn, O and H, at 450 eV, in a periodic amorphous cell of about 72 metal atoms, made self-consistent at the one k-point (¼, ¼, ¼). Each run begins with a rough one in PBEsol, which in a charged cell gives a BRMIX warning, as it starts from neutral atoms. Every run is a single point at a structure that r²SCAN relaxed in our DFT code, in a cell that a learned potential had quenched. A defect's structure is a minimum from a search about one site. It needn't be the lowest there, nor its charge the stable one. The cell has one defect for about 100 O, and a uniform background cancels any charge. Its O are matched to the perfect film's by the least movement, which also names any vacant site, and a distance from the defect is from the nearest of that site and its H. r²SCAN and LAK are meta-GGAs, and HSE06 is a screened hybrid. A quadrupole coupling, as NMR sees it, is C_Q = eQV_zz/h, where V_zz is the largest principal value in size of the electric field gradient at the nucleus, with the atoms at rest and no spin. η is that tensor's asymmetry, from 0 to 1, and near 1 the sign of C_Q means little. Q is 2.85783 for ²H, −25.58 for ¹⁷O, 772 for ¹¹⁵In, 107 for ⁷¹Ga and 122 for ⁶⁷Zn, in mb (Pyykkö, Mol. Phys. 116, 1328, 2018), the last good to 8%. The cores are frozen, so their polarisation is left out. The atoms described are any H, any hydroxyl's O, the nearest metal to any H on metal and, where electrons are trapped, the nearby metal or pair of metals whose spheres gain most s electrons in r²SCAN. Beside an H, those must also match the metals that hold the electrons in our DFT code. If that leaves no O or no metal, the most changed one is added, which is that within 4 Å whose 1s level the defect moves most, up or down. In, Ga and Zn count as bonded to O within 2.65, 2.35 and 2.5 Å, and to H within 2.45, 2.2 and 2.25, and H to O within 1.3.", "film's_making": "The film is modelled by 6 cubic, periodic and stoichiometric cells of 168 atoms, with no surface and no hydrogen of their own. A learned potential cooled each from a melt, at 10 K/ps from 1,900 to 700 K, at no pressure. 2 more of this film's cells were dropped for beginning to crystallise. r²SCAN relaxed the cells to zero pressure, though a cube keeps a shear stress of about 1 GPa, and aged them: it put a vacancy (neutral, and +2) or a proton at each O, or a hydride beside each metal atom, relaxed, undid that and relaxed again, and kept any form that was over 0.04 eV lower with no O–O or metal–metal bond. A wider search can still find lower ones. A sputtered or ALD film isn't made so, and its structure may differ.", "known_errors": "Against PySCF's r²SCAN with all electrons in 11 small molecules, the gradients at In, Ga and Zn were on average 10 to 12% too small with the usual potentials, and 2 to 4% with semicore ones, which free the next s and p shells. With either they were about 4% too small at O, and 3% too large at H. In four cells of amorphous InGaZnO₄, semicore potentials raised In's by 10%, Ga's by 9% and Zn's by 4%. No value here is corrected for that. In five defects' cells with the usual potentials, a cutoff of 600 eV or four k-points moved an element's in r²SCAN by under 1% on average. No larger cell was tried, and no second code has repeated a film.", "lab_check": "Against seven measured couplings of Zn, Ga and O in crystalline oxides and hydroxides, r²SCAN's median miss was 20%, which misses our bar of 15%, LAK's 20% and HSE06's 18%. r²SCAN's were 20 to 26% too small at three Ga, 43% at the one Zn, and up to 17% too large at three O. With semicore potentials, which we tried afterwards, its median miss was 18%. We found none at In or H, or in a film.", "series": "Quadrupole couplings: single H atoms in oxygen vacancies in amorphous In–Ga–Zn oxide (In:Ga:Zn = 4:2:3)", "cell": {"name": "cell 1, site 167", "atoms_with_no_defect": "In32 Ga16 Zn24 O96", "side_Å": 12.83, "film's_density_g/cm³": 6.04}, "charge": "−1", "hydrogen_is": "H on metal", "metals_about_the_vacant_site_in_the_perfect_film": "In2Ga", "atoms_within_4_Å_of_the_defect_or_described_below,_by_their_numbers_in_this_cell,_xyz_in_Å": "the vacant site: 0.16 0.26 -0.11; H 167: 0.00 0.00 0.00; In 27: -1.43 -1.02 -0.55; In 10: 0.83 0.26 1.66; O 88: 2.49 1.26 0.63; O 125: 0.46 -2.65 -0.50; O 160: -0.45 1.97 1.94; O 111: -0.64 -0.72 -2.57; O 90: -0.99 2.31 -1.55; O 105: 2.53 -0.97 -1.09; O 141: -2.51 -0.27 1.33; Ga 38: 1.33 -0.92 -2.49; O 153: -0.14 -1.29 2.80; In 11: -0.56 3.29 0.25; Ga 33: 2.19 -2.25 0.15; O 128: 1.55 1.00 -2.86; O 157: 2.31 -1.39 1.80; O 142: -3.17 0.31 -1.17; Zn 70: -2.44 1.60 1.88; O 150: -2.10 -2.74 0.41; In 30: -0.52 1.31 -3.37; Ga 35: -2.82 2.13 -1.49; O 130: -2.71 2.85 0.41; In 19: 2.73 3.24 0.35; In 7: -2.19 -1.28 3.08; O 103: 1.14 4.07 -0.79", "about_this_form": ["A wider search in r²SCAN has since found a lower form at this site and charge.", "In r²SCAN this form's highest filled level lies over the conduction edge or within 0.3 eV of it, so in a larger cell the band may take its electrons.", "Its H is bonded as at charge +1, and metals nearby trap the two further electrons. Except in Ga-rich films with no In, such forms nearly always lie over their site's form at +1 in HSE06, even with the Fermi level at the conduction edge.", "The film doesn't go back once this defect is undone, so its changes include a lasting rearrangement."], "nuclei": [{"nucleus": "²H of atom 167", "is": "an H on metal", "neighbours_(and_how_many_O_each_metal_has)": "In at 1.84 Å (6 O), In at 1.87 Å (5 O); nearest O at 2.73 and 2.74 Å", "C_Q_MHz": {"r²SCAN": 0.067, "LAK": 0.07, "HSE06": 0.069}, "η": {"r²SCAN": 0.2, "LAK": 0.19, "HSE06": 0.2}}, {"nucleus": "¹⁷O of atom 88", "is": "the most changed O within 4 Å", "neighbours_(and_how_many_O_each_metal_has)": "In at 2.01 Å (5 O), In at 2.12 Å (6 O), In at 2.20 Å (5 O)", "from_the_defect_Å": 2.64, "in_the_perfect_film": "Ga at 1.87 Å (4 O), In at 2.04 Å (5 O), In at 2.19 Å (6 O)", "moved_from_there_Å": 0.34, "in_the_perfect_film_in_r²SCAN": {"C_Q_MHz": 4.44, "η": 0.22}, "C_Q_MHz": {"r²SCAN": 5.49, "LAK": 5.14, "HSE06": 5.69}, "η": {"r²SCAN": 0.52, "LAK": 0.52, "HSE06": 0.55}}, {"nucleus": "¹¹⁵In of atom 27", "is": "the nearest metal to an H on metal", "neighbours": "O at 2.08, 2.18, 2.27, 2.30, 2.50 and 2.60 Å; H at 1.84 Å; nearest metal Ga at 3.06 Å", "from_the_defect_Å": 1.84, "in_the_perfect_film": "O at 2.09, 2.09, 2.13, 2.28, 2.36 and 2.51 Å; nearest metal Ga at 3.09 Å", "moved_from_there_Å": 0.25, "in_the_perfect_film_in_r²SCAN": {"C_Q_MHz": -237, "η": 0.56}, "C_Q_MHz": {"r²SCAN": -224, "LAK": -222, "HSE06": -232}, "η": {"r²SCAN": 0.55, "LAK": 0.56, "HSE06": 0.55}}, {"nucleus": "⁷¹Ga of atom 38", "is": "a metal with a share of the trapped electrons", "neighbours": "O at 1.85, 1.96 and 1.98 Å; nearest metal Zn at 2.46 Å", "from_the_defect_Å": 2.91, "in_the_perfect_film": "O at 1.81, 1.82, 1.84 and 1.87 Å; nearest metal Ga at 3.01 Å", "moved_from_there_Å": 2.1, "s_electrons_gained_in_r²SCAN": 0.12, "in_the_perfect_film_in_r²SCAN": {"C_Q_MHz": 12.9, "η": 0.36}, "C_Q_MHz": {"r²SCAN": 28.0, "LAK": 29.1, "HSE06": 29.2}, "η": {"r²SCAN": 0.61, "LAK": 0.64, "HSE06": 0.64}}], "other_atoms_within_4_Å": {"columns": "the atom (and its neighbours), its distance from the defect in Å, C_Q in MHz in the perfect film in r²SCAN, the same here in r²SCAN, LAK and HSE06, and η here in r²SCAN", "rows": ["In 10 (5 O and 1 H, was 5 O) 1.87 153 69 68 76 0.43", "O 125 (InGa2Zn) 2.73 3.47 -3.07 -3.01 -3.13 0.88", "O 160 (In3Zn) 2.73 -2.37 -2.23 -2.09 -2.41 0.92", "O 111 (In3Ga, was In3) 2.74 4.34 -1.49 -1.51 -1.60 0.92", "O 90 (In2Ga) 2.76 4.68 4.57 4.17 4.86 0.28", "O 105 (Ga2Zn) 2.85 4.27 5.36 5.11 5.55 0.37", "O 141 (In2Zn2) 2.86 -3.17 -3.00 -2.83 -3.19 0.15", "O 153 (In2Ga) 3.09 5.11 5.23 4.88 5.47 0.14", "In 11 (5 O) 3.13 202 192 190 201 0.15", "Ga 33 (4 O) 3.15 12.7 -16.6 -16.6 -17.4 0.99", "O 128 (In3Ga) 3.17 -2.70 -4.04 -3.88 -4.04 0.91", "O 157 (In2Ga2, was In2Ga) 3.24 2.15 1.97 1.91 1.99 0.86", "O 142 (InGa2Zn) 3.39 1.92 1.82 1.80 1.89 0.77", "Zn 70 (4 O) 3.47 -17.5 -16.8 -17.0 -17.6 0.63", "O 150 (InGaZn) 3.48 4.24 4.17 3.91 4.38 0.47", "In 30 (6 O) 3.49 139 -117 -115 -124 0.44", "Ga 35 (5 O) 3.78 -18.8 -20.4 -20.5 -21.3 0.94", "O 130 (In2GaZn) 3.90 2.68 2.39 2.27 2.51 0.29", "In 19 (5 O) 3.96 -130 151 151 160 0.90", "In 7 (4 O) 3.99 367 367 363 385 0.48", "O 103 (In4) 3.99 -1.95 -1.44 -1.38 -1.52 0.56"]}, "run_times": ["r²SCAN ground state, with core levels and field gradients, in VASP, 2 runs (168 atoms): 425 to 581 s each on 16 vCPUs (AMD EPYC, Intel Xeon).", "LAK ground state, with core levels and field gradients, in VASP (168 atoms): 1,356 s on 16 vCPUs (Intel Xeon).", "HSE06 ground state, with core levels and field gradients, in VASP (168 atoms): 3,020 s on 16 vCPUs (Intel Xeon)."]}